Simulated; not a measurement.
{"formula": "Li5BiSi2O8", "space_group": "C2", "property": "effective masses", "method": {"name": "r²SCAN without spin–orbit coupling or phonons, as the bare bands' conductivity masses, averaged over each edge's carriers at 300 K", "program": "The DFT code and BoltzTraP2 26.3.1", "known_error": "Without spin–orbit coupling, masses in compounds of Tl, Pb, Bi, Po or At can be far off, and in our tests on two lead chalcogenides were about four times the measured ones or more."}, "notes": ["A carrier's mass is the harmonic mean over directions.", "The distance to the next band is the least at one k-point, among the states within 0.1 eV of the edge.", "Spin–orbit coupling on its heavy atoms can change the masses markedly.", "Values are capped at 50 mₑ. A heavier mass is only rough, and the interpolation's noise can make it far too light.", "Coordinates of k are in the reciprocal axes of the conventional cell.", "The remaining notes are on the crystal's structure and ground state.", "With spin–orbit coupling a gap in r²SCAN is usually too narrow, so it needn't be nearer the real one than the gap without."], "values": {"electron_mass_mₑ": 1.1, "electron_masses_by_direction_mₑ": {"along b": 0.68, "along a": 0.76, "along c": "over 50"}, "electron_density_of_states_mass_mₑ": 2.4, "effective_density_of_conduction_states_at_300_K_per_cm3": 9.2e+19, "conduction_bottom_at": "zone-boundary point k = (0, 1, 0.5)", "distance_to_the_next_conduction_band_eV": 1.01, "hole_mass_mₑ": 2.7, "hole_masses_by_direction_mₑ": {"at 7° from the normal to the ab plane": 1.2, "along b": 5.2, "at 7° from a": 8.8}, "hole_density_of_states_mass_mₑ": 5.0, "effective_density_of_valence_states_at_300_K_per_cm3": 2.8e+20, "valence_top_at": "near k = (0, 0.43, 0.5)", "distance_to_the_next_valence_band_eV": 0.54}, "structure": {"cell": {"a": 7.402, "b": 7.753, "c": 6.378, "beta": 91.45}, "sites": [["Li", "2a", 0, 0, 0], ["Li", "2a", 0, 0.3498, 0], ["Li", "2b", 0, 0.3857, 0.5], ["Li", "4c", 0.1763, 0.6648, 0.7823], ["Bi", "2b", 0, 0.9929, 0.5], ["Si", "4c", 0.1698, 0.6666, 0.2378], ["O", "4c", 0.0313, 0.8349, 0.2179], ["O", "4c", 0.0368, 0.5019, 0.2463], ["O", "4c", 0.1893, 0.1639, 0.9503], ["O", "4c", 0.2215, 0.1955, 0.5296]], "relaxed_in": "r²SCAN", "starting_structure": "a calculated one from the Materials Project"}, "ground_state": {"method": "r²SCAN", "program": "dft", "energy_above_hull_meV_per_atom": 79, "magnetic_order": "none"}, "notes_on_the_results": {"notes": ["Electrons, whose edge lies at the zone-boundary point k = (0, 1, 0.5): 0.68 mₑ along b, 0.76 along a and 71 along c, with a harmonic mean of 1.07. Their density-of-states mass, with all bands and valleys, is 2.38 mₑ. At the edge's own wavevector, the next band lies 1.20 eV higher. Among the states within 0.1 eV of the edge, that vertical distance falls to about 1.01 eV.", "The remaining notes are on the crystal's structure and ground state.", "Without spin–orbit coupling, a wide gap in r²SCAN of an oxide of Bi is typically within about 10% of the measured edge of absorption."]}, "run_times": {"this_property": ["r²SCAN single point with band energies, 5 runs (16 atoms, 54 k-points): from 15 s (bands at 89 k-points) to 26 s (bands at 320 k-points) on 16 vCPUs (Intel Xeon), summing to 96 s.", "r²SCAN single point with band energies (16 atoms, 54 k-points, bands at 1 k-point): 8 s on 4 vCPUs (Intel Xeon).", "BoltzTraP2, band interpolation and Boltzmann transport (16 atoms, 2 bands, 602 irreducible k-points): 6 s on 4 vCPUs (AMD EPYC).", "Together these used 27 vCPU-minutes."]}}